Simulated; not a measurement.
{"formula": "C17H20O", "space_group": "Cc", "property": "effective masses", "method": {"name": "r²SCAN+rVV10 without spin–orbit coupling or phonons, as the bare bands' conductivity masses, averaged over each edge's carriers at 300 K", "program": "The DFT code and BoltzTraP2 26.3.1"}, "notes": ["A carrier's mass is the harmonic mean over directions.", "The distance to the next band is the least at one k-point, among the states within 0.1 eV of the edge.", "A density-of-states mass gives the effective density of states at 300 K, and can lie under the conductivity mass where a band isn't parabolic.", "Values are capped at 50 mₑ. A heavier mass is only rough, and the interpolation's noise can make it far too light.", "Coordinates of k are in the reciprocal axes of the conventional cell.", "The remaining notes are on the crystal's structure and ground state.", "In a crystal of molecules, the gap in r²SCAN+rVV10 was typically 35 to 45% narrower than by G₀W₀ in our tests."], "values": {"electron_mass_mₑ": 12, "electron_masses_by_direction_mₑ": {"at 2° from c": 7.3, "along b": 10, "at 2° from the normal to the bc plane": "over 50"}, "electron_density_of_states_mass_mₑ": 13, "effective_density_of_conduction_states_at_300_K_per_cm3": 1.2e+21, "conduction_bottom_at": "near k = (0.2, 0.5, 0.3)", "distance_to_the_next_conduction_band_eV": 0.0, "hole_mass_mₑ": 22, "hole_masses_by_direction_mₑ": {"along b": 14, "at 3° from the normal to the ab plane": 17, "at 3° from a": "over 50"}, "hole_density_of_states_mass_mₑ": 11, "effective_density_of_valence_states_at_300_K_per_cm3": 9.4e+20, "valence_top_at": "zone-boundary point k = (1, 0, 0)", "distance_to_the_next_valence_band_eV": 0.0}, "structure": {"cell": {"a": 16.682, "b": 10.108, "c": 7.537, "beta": 92.32}, "sites": [["C", "4a", 0, 0.02, 0], ["C", "4a", 0.0147, 0.2752, 0.862], ["C", "4a", 0.0242, 0.3932, 0.7431], ["C", "4a", 0.0686, 0.2165, 0.1767], ["C", "4a", 0.0733, 0.0959, 0.0616], ["C", "4a", 0.0845, 0.2298, 0.9783], ["C", "4a", 0.1332, 0.2412, 0.3179], ["C", "4a", 0.1657, 0.2724, 0.925], ["C", "4a", 0.1939, 0.3983, 0.9715], ["C", "4a", 0.2135, 0.1917, 0.8224], ["C", "4a", 0.2671, 0.4435, 0.915], ["C", "4a", 0.2869, 0.2369, 0.7648], ["C", "4a", 0.3137, 0.3631, 0.8104], ["C", "4a", 0.3667, 0.2413, 0.2805], ["C", "4a", 0.3729, 0.1006, 0.21], ["C", "4a", 0.4434, 0.2857, 0.3705], ["C", "4a", 0.4516, 0.0828, 0.1172], ["H", "4a", 0.0119, 0.0305, 0.3751], ["H", "4a", 0.0086, 0.2472, 0.2097], ["H", "4a", 0.0363, 0.4819, 0.8241], ["H", "4a", 0.0779, 0.3799, 0.6659], ["H", "4a", 0.1178, 0.195, 0.4434], ["H", "4a", 0.1271, 0.0359, 0.0807], ["H", "4a", 0.1423, 0.3468, 0.3432], ["H", "4a", 0.1579, 0.4609, 0.0542], ["H", "4a", 0.1906, 0.2006, 0.2794], ["H", "4a", 0.1928, 0.0927, 0.7879], ["H", "4a", 0.2887, 0.4596, 0.4543], ["H", "4a", 0.3233, 0.1734, 0.6845], ["H", "4a", 0.3194, 0.249, 0.3765], ["H", "4a", 0.3218, 0.0796, 0.1187], ["H", "4a", 0.3496, 0.3101, 0.173], ["H", "4a", 0.3704, 0.3988, 0.7642], ["H", "4a", 0.3703, 0.0303, 0.3201], ["H", "4a", 0.4556, -0.0166, 0.0611], ["H", "4a", 0.4529, 0.1528, 0.0058], ["H", "4a", 0.4824, 0.4457, 0.0964], ["O", "4a", 0.4316, 0.3963, 0.4725]], "relaxed_in": "r²SCAN+rVV10", "starting_structure": "a measured one from the Crystallography Open Database"}, "ground_state": {"method": "r²SCAN+rVV10", "program": "dft", "energy_above_hull_meV_per_atom": 155, "magnetic_order": "none"}, "notes_on_the_results": {"notes": ["Electrons, whose edge lies at a point near k = (0.2, 0.5, 0.3): 7.31 mₑ at 2° from c, 10.2 along b and 66 at 2° from the normal to the bc plane, with a harmonic mean of 12.0. Their density-of-states mass, with all bands and valleys, is 13.4 mₑ. At the edge's own wavevector, the next band lies 0.05 eV higher. Among the states within 0.1 eV of the edge, that vertical distance falls to zero.", "Holes, whose edge lies at the zone-boundary point k = (1, 0, 0): 13.9 mₑ along b, 17.1 at 3° from the normal to the ab plane and 120 at 3° from a, with a harmonic mean of 21.5. Their density-of-states mass, with all bands and valleys, is 11.2 mₑ. At the edge's own wavevector, the next band lies 0.11 eV lower. Among the states within 0.1 eV of the edge, that vertical distance falls to zero."], "on_the_method": {"known_error": "We have no test on crystals of molecules or on bands as narrow as its electrons' and holes', whose masses depend strongly on the functional, and whose real carriers often hop as small polarons."}}, "run_times": {"this_property": ["r²SCAN+rVV10 single point with band energies, 6 runs (76 atoms, 18 k-points): from 12 s (bands at 1 k-point) to 4.4 min (bands at 320 k-points) on 16 vCPUs (Intel Xeon), summing to 12 min.", "BoltzTraP2, band interpolation and Boltzmann transport (76 atoms, 6 bands, 270 irreducible k-points): 3 s on 4 vCPUs (AMD EPYC).", "Together these used 3.2 vCPU-hours."]}}